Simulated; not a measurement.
{"step": "RuOF* → RuO* + F*", "covered_by": "Zn*, 14 in the cell, or 13.8 a nm²", "face": "Ru(0001)", "about": "Part of a network of reactions for the thermal atomic layer deposition of Ru on itself. The slab was cut from the crystal at rev-vdW-DF2's lattice (a = 2.711, c = 4.276 Å), and is 6.4 Å thick, with its lowest 50% of atoms held. In rev-vdW-DF2's tests of this slab with Cl, CO and an adatom, a finer k-mesh than the energies' moved an energy of adsorption by up to 0.01 eV (0.5%), a wider cell (where the site was the same) by 0.01 eV (0.6%), and more held layers by 0.07 eV (3.3%), where the percentages are of those energies' mean size.", "method": "Plane-wave PAW DFT in our DFT code. rev-vdW-DF2 made the structures and vibrations, from starts that learned potentials proposed, and r²SCAN+rVV10, optB88-vdW and RPBE are single points on those structures. optB88-vdW is close kin to rev-vdW-DF2, so their agreement shows little. RPBE has no dispersion, so it binds large fragments too weakly, to the slab and to each other. A star marks what is adsorbed. Energies are electronic, with no zero-point energy unless they say so. PET-MAD ran with D3 dispersion. The slab is Ru64, with its lowest 32 atoms held, in a cell of 1.02 nm² by 22.5 Å, with a dipole correction. Its k-mesh is 2×2 shifted for structures and 3×3 shifted for energies, which are extrapolated from a Gaussian smearing of 0.2 eV. Each energy had a search for lower electronic states. rev-vdW-DF2's also tested for a magnet, and the other methods have spin only where it found one. In a bond or a structure the slab's atoms are marked (s) and the layer's (l), and z is from the slab's highest atom under the layer alone. Atoms count as bonded within 1.22 times the sum of their covalent radii plus 0.1 Å, and hollows of different stacking aren't told apart. Wavenumbers are with the slab held still, so by the reduced mass the stretch of a bond to one of its atoms is too low, by up to about half where that atom is much the lighter. The layer is held still too, so the stretch of a heavy atom's bond to one of its light atoms can be several times too low. The layer serves as the surface. Its atoms stay near their places in the lowest arrangement found in which all touch the slab, and none of the slab's moves by over about 1.8 Å. Each energy is taken against that layer alone. Whatever the equation names is added to the whole layer. Whether such a layer would form, or last at a process's temperature, isn't tested here. Each reactant and product is at its lowest found, in a cell of its own with the whole layer.", "the_layer_alone_in_rev-vdW-DF2": {"copies_by_their_bonds": {"Zn to 3 Ru": 14}, "contacts_of_bonding_length_between_copies": {"Zn–Zn": 37}}, "search": "The learned potential PET-MAD began 18 scans and 40 guesses with the bonds half made, and refined the lowest. DFT tried 3 of its lowest paths, and a lower one may exist. Moves between sites are taken to be faster than the step.", "known_errors": ["Against 15 barriers of small molecules on Ru, Rh, Ir and NiAl, derived from measurements (three are those of functionals that match molecular beams, one of them RPBE), the mean absolute error was 0.41 eV (46% of the mean size) in rev-vdW-DF2, 0.50 (55%) in r²SCAN+rVV10, 0.35 (39%) in optB88-vdW and 0.16 (18%) in RPBE. On average rev-vdW-DF2 put the 7 from the gas 0.56 eV (77%) too low, the 5 splittings on the surface 0.29 eV (31%) too low and the 3 recombinations 0.28 eV (22%) too high. In rev-vdW-DF2, 29 differences between them of over 0.2 eV (0.87 on average) were 58% off, and 86% had the right sign. So rev-vdW-DF2 missed our pass mark (0.2 eV and 25%, with differences under 50% off and 85% right in sign). RPBE met it. Trends between faces are barely tested. No measured case had a halogen, a precursor or a large ligand, or was on Mo or a silicide.", "In all 26 whole reactions that were checked against tabulated enthalpies (of metal halides, carbonyls and RuO₄), all four methods put the way from the gaseous precursor to the film too far uphill, by a mean 1.6 to 1.9 eV a molecule (47% to 57% of the mean size). Their spread doesn't show this error, and how it's shared among the steps is unknown.", "That check is of clean faces. Among spectators only two values were checked, water's binding among O on Ru and CO's barrier to burning among O on Rh (with 0.44 of a layer, against the measured 0.5), and the mean absolute error was 0.18 eV (20% of the mean size) in rev-vdW-DF2, 0.33 (37%) in r²SCAN+rVV10, 0.18 (21%) in optB88-vdW and 0.27 (30%) in RPBE. These are too few for a pass.", "A lower arrangement may exist. A fragment that is no step's reactant has seldom had such a start.", "Of 161 random states and tops on covered faces, a search twice as long from another seed found one lower by over 0.1 eV for 29 (18%), by 1.12 eV at most, and only a higher one for 25. It found one for 1 of the 2 that had none.", "In 14 random cases with no spin in the narrower cells, VASP's r²SCAN+rVV10 gave the saddles' heights over their two ends within 0.008 eV of this program's on average (1.0% of their mean size), and 0.04 eV at worst."], "outcome": "The top is a saddle that was converged on DFT's forces, with a negative curvature along its mode. DFT relaxations from its two sides gave the structures before and after it. Those could stop at 0.05 eV/Å, so either may be a shelf and no true minimum.", "top_above_the_reactants_eV": {"covered": {"rev-vdW-DF2": 0.17, "r²SCAN+rVV10": 0.19, "optB88-vdW": 0.15, "RPBE": 0.12, "range": "0.07 eV, 44% of their mean size (0.04 eV without RPBE)"}, "clean": {"rev-vdW-DF2": 0.83, "r²SCAN+rVV10": 0.77, "optB88-vdW": 0.82, "RPBE": 0.98}}, "top_above_the_products_eV": {"covered": {"rev-vdW-DF2": 0.71, "r²SCAN+rVV10": 0.65, "optB88-vdW": 0.73, "RPBE": 0.69, "range": "0.08 eV, 12% of their mean size (0.08 eV without RPBE)"}, "clean": {"rev-vdW-DF2": 0.42, "r²SCAN+rVV10": 0.37, "optB88-vdW": 0.41, "RPBE": 0.6}}, "reaction_energy_eV": {"covered": {"rev-vdW-DF2": -0.54, "r²SCAN+rVV10": -0.46, "optB88-vdW": -0.58, "RPBE": -0.57, "range": "0.12 eV, 22% of their mean size (0.12 eV without RPBE)", "signs": "agree"}, "clean": {"rev-vdW-DF2": 0.42, "r²SCAN+rVV10": 0.41, "optB88-vdW": 0.41, "RPBE": 0.38}}, "rise_of_the_top_from_the_clean_face_eV": {"rev-vdW-DF2": -1.39, "r²SCAN+rVV10": -1.7, "optB88-vdW": -1.37, "RPBE": -1.31, "range": "0.39 eV, 27% of their mean size (0.33 eV without RPBE)", "signs": "agree"}, "rates": {"about": "By transition-state theory, at kT/h over the highest in free energy of the top and the two sides, with no tunnelling, diffusion or count of equivalent paths. Where two fragments meet, a constant is per site, and is to be multiplied by both coverages. The adsorbate's atoms vibrate harmonically on a rigid slab, with imaginary modes and those under 50 cm⁻¹ raised to that, which understates the entropy of what is loosely bound. They leave out the layer's own vibrations and the entropy of its arrangements.", "°C": [200, 300, 400], "forward": {"rev-vdW-DF2_zero_point_change_to_the_top_eV": -0.01, "rev-vdW-DF2_prefactor_over_the_top_at_300_°C_per_s": "5.0e+12", "log10_rate_constant_per_s": {"rev-vdW-DF2": [11.0, 11.3, 11.6], "r²SCAN+rVV10": [10.8, 11.1, 11.4], "optB88-vdW": [11.2, 11.5, 11.7], "RPBE": [11.5, 11.8, 11.9], "range": [0.7, 0.7, 0.5], "range_without_RPBE": [0.4, 0.4, 0.3]}}, "backward": {"rev-vdW-DF2_zero_point_change_to_the_top_eV": -0.01, "rev-vdW-DF2_prefactor_over_the_top_at_300_°C_per_s": "6.0e+12", "log10_rate_constant_per_s": {"rev-vdW-DF2": [5.3, 6.7, 7.6], "r²SCAN+rVV10": [5.9, 7.1, 8.0], "optB88-vdW": [5.1, 6.4, 7.4], "RPBE": [5.5, 6.8, 7.7], "range": [0.8, 0.7, 0.6], "range_without_RPBE": [0.8, 0.7, 0.6]}}}, "in_rev-vdW-DF2": {"apart": {"RuOF*": "Ru to 3 Ru and 5 Zn; F to 1 Zn; O to 2 Zn", "RuO*": "Ru to 3 Ru and 5 Zn; O to 2 Zn", "F*": "F to 2 Zn"}, "along_the_path": {"before": {"eV_against_the_top_on_the_structures_mesh": -0.18, "parting_Ru1–F2_Å": 2.16, "bonded": "Ru to 3 Ru and 5 Zn; F to 1 Zn; O to 2 Zn"}, "top": {"eV_against_the_top_on_the_structures_mesh": 0.0, "parting_Ru1–F2_Å": 2.67, "bonded": "Ru to 3 Ru and 5 Zn; F to 1 Zn; O to 2 Zn"}, "after": {"eV_against_the_top_on_the_structures_mesh": -0.39, "parting_Ru1–F2_Å": 3.78, "bonded": "Ru to 3 Ru and 5 Zn; F to 2 Zn; O to 2 Zn"}}, "at_the_top": {"bonds_to_the_slab_Å": {"Ru1–Ru(s)": [2.58, 2.58, 2.77], "Ru1–Zn(l)": [2.6, 2.62, 2.71, 2.91, 2.92], "F2–Zn(l)": [1.91], "O3–Zn(l)": [1.98, 2.01]}, "own_bonds_Å": {"Ru1–O3": 1.92}, "bader_charge_e": -1.43, "bader_charges_e": {"Ru1": 0.26, "F2": -0.72, "O3": -0.97}, "work_function_eV": {"the_layer_alone": 4.68, "with_it": 5.14}, "wavenumbers_cm-1": "140i 80 125 140 165 328 346 397 527", "structure_Å": "Ru1 0.00 0.00 2.13; F2 1.90 -1.23 3.55; O3 -1.34 -0.85 3.20; Ru(s) -1.49 -0.89 -0.02; Ru(s) -0.18 1.43 -0.01; Ru(s) 1.16 -0.92 0.02; Zn(l) -2.92 -0.08 2.22; Zn(l) -1.50 2.26 2.16; Zn(l) 1.20 2.30 2.21; Zn(l) 2.62 -0.07 2.21; Zn(l) -1.38 -2.56 2.19"}}, "notes_on_the_results": {"doubts": ["F* moves an atom of the slab or the layer by 1.5 Å, so it doesn't simply lie on the face as that was cut."]}, "run_times": ["a search for a fragment's layers with the learned potential PET-MAD (82 atoms): 614 s on 16 vCPUs (AMD EPYC).", "anneals by molecular dynamics, and relaxations with a learned potential, and not DFT (78 atoms): 116 s on one shared H100.", "relaxations with a learned potential, and not DFT (78 atoms): 1 s on one shared H100.", "rev-vdW-DF2 relaxation of a slab in our DFT code, 4 runs (78 atoms): 27 to 61 s each on 16 vCPUs (AMD EPYC).", "rev-vdW-DF2 single point on a slab in our DFT code, with a search for lower electronic states, 3 runs (78 to 81 atoms): 22 to 270 s each on 16 vCPUs (AMD EPYC).", "a search for a fragment's poses with the learned potential PET-MAD (81 atoms): 604 s on 16 vCPUs (Intel Xeon).", "a search for a step's saddles with the learned potential PET-MAD (81 atoms): 804 s on 16 vCPUs (AMD EPYC).", "rev-vdW-DF2 search for a saddle and its ends in our DFT code, with the learned potential PET-MAD choosing the steps (81 atoms): 2,168 s on 16 vCPUs (Intel Xeon).", "r²SCAN+rVV10 single point on a slab in our DFT code, with a search for lower electronic states, 2 runs (78 to 81 atoms): 143 to 286 s each on 16 vCPUs (AMD EPYC, Intel Xeon).", "optB88-vdW single point on a slab in our DFT code, with a search for lower electronic states, 2 runs (78 to 81 atoms): 38 to 56 s each on 16 vCPUs (AMD EPYC).", "RPBE single point on a slab in our DFT code, with a search for lower electronic states, 2 runs (78 to 81 atoms): 28 to 104 s each on 16 vCPUs (AMD EPYC).", "rev-vdW-DF2 force constants of an adsorbate by finite differences in our DFT code (81 atoms): 797 s on 16 vCPUs (Intel Xeon)."]}